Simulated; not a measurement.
{"formula": "GaTaO4", "space_group": "Pbcn", "property": "band gap under pressure", "method": {"name": "r²SCAN, from cells of slightly less and more volume with the shape and atoms relaxed, at 0 K", "program": "dft", "known_error": "In our tests of r²SCAN on nine mostly stiff crystals without moments, the gap's dE/d ln V was on average 1.0 eV from the measured one and its dE/dP 7 meV per GPa, though a soft crystal's error per GPa can be many times that."}, "notes": ["The slopes leave out spin–orbit coupling, which can change them.", "The remaining notes are on the crystal's structure and ground state.", "In a wide-gap oxide of Ti, V, Nb, Ta, Mo or W, the gap in r²SCAN is typically 0 to 15% below the measured edge of absorption, by our tests."], "caution": "The crystal's structure or ground state is in some doubt; see the notes after the results.", "structure": {"cell": {"a": 4.504, "b": 11.585, "c": 4.851}, "sites": [["Ga", "4c", 0, 0.0667, 0.25], ["Ta", "4c", 0, 0.3297, 0.25], ["O", "8d", 0.2298, 0.191, 0.0752], ["O", "8d", 0.2411, 0.0599, 0.5819]], "relaxed_in": "r²SCAN", "starting_structure": "a guess, made by putting other elements into another crystal's structure, and relaxing or resizing it with learned potentials"}, "values": {"gap_slope_with_pressure_meV_per_GPa": 16.2, "gap_slope_with_log_volume_eV": -4.08, "least_direct_gap_slope_with_log_volume_eV": -3.42, "hydrostatic_bulk_modulus_GPa": 252}, "ground_state": {"method": "r²SCAN", "program": "dft", "energy_above_hull_meV_per_atom": 18, "band_gap_eV": 3.55, "band_gap_with_spin_orbit_eV": 3.54, "magnetic_order": "none"}, "notes_on_the_results": {"notes": ["With 2% less and more volume (steps of 0.02 in ln V), and the shape and atoms relaxed, the pressure changes by +5.25 and −4.83 GPa, which is a bulk modulus of 252 GPa. Each 1% of volume changes a by 0.35%, b by 0.33% and c by 0.32%.", "The r²SCAN gap changes by +82 meV when squeezed and by −82 meV when stretched, so dE/d ln V is −4.08 eV and dE/dP is 16.2 meV per GPa.", "The least direct gap changes by +68 meV when squeezed and by −69 meV when stretched, so its dE/d ln V is −3.42 eV and its dE/dP is 13.6 meV per GPa.", "The remaining notes are on the crystal's structure and ground state.", "The crystal lies 18 meV per atom above another structure of this formula, one built by analogy with a form of InTaO₄, in space group P2/c."]}, "run_times": {"this_property": ["r²SCAN relaxation in a fixed cell, 6 runs (24 atoms, 168 k-points): from 10 s (1 step) to 41 s (5 steps) on 16 vCPUs, summing to 2.2 min.", "r²SCAN single point with band energies, 3 runs (24 atoms, 40 k-points, bands at 38 k-points): 6 to 8 s each on 16 vCPUs, summing to 20 s.", "Together these used 40 vCPU-minutes."]}}